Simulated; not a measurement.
{"formula": "SrPdPtP", "space_group": "Imm2", "property": "plasma frequency and Fermi velocity", "method": {"name": "r²SCAN", "program": "The DFT code and BoltzTraP2 26.3.1", "known_error": "In our tests on 28 metals, its plasma frequencies missed the measured ones by 13% in the median and were mostly too high, most of all in the magnets Fe and FeSn, at 1.7 and 2.6 times the measured."}, "notes": ["BoltzTraP2 interpolated the bands from 1024 irreducible k-points. The sums over the Fermi surface are at 300 K, without spin–orbit coupling. The plasma frequency is Drude's, unscreened. All electrons are taken to have one mean free path λ, which isn't calculated. Correlations that make electrons heavier are left out."], "values": {"plasma_frequency_eV": 4.36, "rms_fermi_velocity_1e5_m_per_s": 6.88, "resistivity_times_mean_free_path_1e-16_ohm_m2": 18.5, "lowest_plasma_frequency_eV": 2.4, "highest_plasma_frequency_eV": 5.64, "resistivity_times_mean_free_path_along_best_axis_1e-16_ohm_m2": 12.4, "resistivity_times_mean_free_path_along_worst_axis_1e-16_ohm_m2": 48.2}, "structure": {"cell": {"a": 4.148, "b": 4.303, "c": 9.42}, "sites": [["Sr", "2a", 0, 0, 0], ["Pd", "2a", 0, 0, 0.3488], ["Pt", "2a", 0, 0, 0.6446], ["P", "2b", 0, 0.5, 0.2475]], "relaxed_in": "r²SCAN", "starting_structure": "a calculated one from the Alexandria database"}, "ground_state": {"method": "r²SCAN", "program": "dft", "energy_above_hull_meV_per_atom": 102, "magnetic_order": "none"}, "notes_on_the_results": {"notes": ["The plasma frequency is 5.64 eV along a, 4.43 along b and 2.40 along c, with a root mean square of 4.36. On their own k-mesh, these sums have 0.32 states per eV and atom at the Fermi level.", "The resistivity times λ is 12.4 × 10⁻¹⁶ Ω m² along a, 16.5 along b and 48.2 along c, with a harmonic mean of 18.5."]}, "run_times": {"this_property": ["r²SCAN single point with band energies, 4 runs (4 atoms, 600 k-points): from 14 s (bands at 152 k-points) to 29 s (bands at 320 k-points) on 4 vCPUs (AMD EPYC), summing to 90 s.", "r²SCAN single point with band energies (4 atoms, 600 k-points, bands at 1,024 k-points): 10 s on 16 vCPUs (AMD EPYC).", "BoltzTraP2, band interpolation and Boltzmann transport, 3 runs (4 atoms, 4 bands): from 6 s (152 irreducible k-points) to 10 s (1,024 irreducible k-points) on 4 vCPUs (AMD EPYC), summing to 22 s.", "Together these used 10 vCPU-minutes."]}}